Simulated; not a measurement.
{"formula": "MoN", "space_group": "P-6m2", "property": "dilute substitutional solute", "of": {"solute": "B", "on_the_site_of": "N"}, "method": {"name": "r²SCAN supercell, relaxed in a fixed cell and corrected for its strain", "program": "dft", "known_error": "In pure non-magnetic metals, plain r²SCAN missed 22 measured heats of solution by 0.13 eV on average and up to 0.5, 32 changes of volume by 0.6 Å³ and up to 3.8, with transition metals' the worst, and 18 bindings with a vacancy by 0.07 eV and up to 0.2, and all three heats at saturation were 0.3 to 0.7 eV too high; no compound was checked."}, "notes": ["One atom of B took the place of one of N in a supercell of 64 atoms that repeats every 9.5 Å, and the atoms were relaxed in the fixed cell."], "caution": "The crystal's structure or ground state is in some doubt; see the notes after the results.", "structure": {"cell": {"a": 2.862, "c": 2.84}, "sites": [["Mo", "1a", 0, 0, 0], ["N", "1d", "1/3", "2/3", 0.5]], "relaxed_in": "r²SCAN", "starting_structure": "a calculated one from the Open Quantum Materials Database"}, "values": {"replaces": "N", "heat_of_solution_from_its_element_eV": -1.79, "chemical_potential_of_the_replaced_atom_for_that_heat_from_its_element_eV": -1.09, "heat_of_solution_at_saturation_eV": -0.12, "change_of_volume_Å3_per_solute_atom": 1.4}, "ground_state": {"method": "r²SCAN", "program": "dft", "energy_above_hull_meV_per_atom": 140, "magnetic_order": "none"}, "notes_on_the_results": {"notes": ["Its heat of solution on N is −1.79 eV, counted from α-rhombohedral B (space group R-3m), so dissolving it gives off heat. By these energies the host lies above a mixture of other phases, and so can't grow in equilibrium. The conditions that those would set stand in for its growth, with a chemical potential, counted from the element at 0 K, of −1.09 eV for N. At saturation the heat on N is −0.12 eV, with chemical potentials, counted from the elements at 0 K, of −1.67 eV for B and −1.09 eV for N, in equilibrium with elemental Mo, solid Mo₅N₆ (structure by analogy) and solid BN from the Materials Project. That heat depends on how stable solid Mo₅N₆ really is, for which only a predicted structure was used. With little or no cost even then, it may dissolve far beyond the dilute limit, or form a compound that isn't listed. The other elements' sites weren't calculated, and may be cheaper. The host lies 140 meV per atom above its competing phases of other formulas, and is taken as level with them for the chemical potentials, which is a convention: setting them by the host and some of those phases could move a heat by many times that much.", "Relaxing moves the nearest atoms: 6 Mo by 0.02 Å outwards. The B stays on the site, and as nearest neighbours has 6 Mo at 2.20 Å. By the cell's stress and the host's bulk modulus, each atom of B would swell the crystal by 1.4 Å³, or 14% of a mean atom's volume. This state has no moments, and no run started with one on the solute.", "No site between the atoms was calculated. The cell was relaxed again after the B had been pushed 0.3 Å off its place, so that no symmetry could hold it. That gained no more than 0.02 eV. A lower form may still have been missed. Zero-point motion and the entropy of vibrations are left out.", "The remaining notes are on the crystal's structure and ground state.", "Another structure of this formula, a measured one (COD 1532798) in space group P6_3mc, lies 107 meV per atom below the crystal."]}, "run_times": {"this_property": ["Choice of a supercell: 4 s on 16 vCPUs (AMD EPYC).", "r²SCAN single point (2 atoms, 6,912 k-points): 7 s on 4 vCPUs (Intel Xeon 6975P-C).", "r²SCAN single point, 2 runs (2 atoms, 6,912 k-points): 12 to 14 s each on 4 vCPUs (AMD EPYC).", "r²SCAN single point, 2 runs (64 atoms): 48 s (3×3×3 k-mesh, spin-polarised) and 86 s (6×6×6 k-mesh) on 16 vCPUs (AMD EPYC).", "r²SCAN relaxation in a fixed cell, 3 runs (64 atoms, 3×3×3 k-mesh): from 27 s to 54 s (both of those: 5 steps) on 16 vCPUs (AMD EPYC), summing to 1.8 min.", "Together these used 68 vCPU-minutes.", "Its runs, timed or not, include those on the perfect crystal, but not any shared ones behind its elements' energies and its competing phases."]}}